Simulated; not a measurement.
{"formula": "ZnO", "space_group": "P6_3mc", "property": "a dopant's or impurity's charge states, levels and formation energy", "of": {"defect": "Bi on Zn's site"}, "series": ["Guests on Zn's site in ZnO (P6_3mc)", "Bi on Zn's site in different crystals"], "results": {"r²SCAN": {"method": {"name": "r²SCAN supercell at one k-point, searched from several starting structures in PBEsol, corrected for its size, and set against HSE06's band edges, with the energies of the states that are stable or nearly so from a larger supercell of 140 atoms", "program": "VASP 6.6.1 for the supercells and the alignment of the band edges, and our DFT code for the host's permittivities, gap in HSE06 and competing phases, with our own scripts for the search, the relaxations and the size correction", "known_error": "As it's run here, against 16 measured levels of s and p elements on a site (12 in Si or Ge), this method was 0.09 eV off on average, or 7% of the gap (34% at worst), where guessing mid-gap is 31% off. That passed our mark. It gave no value for 2 more. The tests of the method as it's run here weren't blind: the calculation, and our rules for which values count, were refined after results on those cases had been seen, though nothing was fitted to them. Formation energies were checked only for 8 interstitial 3d metals in Si, and were 0.43 eV (16%) from measured ones on average, and mostly too low.", "formation_energies": "They are VASP's, all lowered by 0.03 eV, which is our DFT code's difference from it on single points at a charge of +1, each with its own elements. That is because VASP's PAW files here are lighter."}, "values": {"host_band_gap_in_HSE06_eV": 2.54, "stable_charges": [1, 0], "further_charges_may_be_stable": true, "transition_levels": [{"charges": "+1/0", "rests_on": "a hydrogen-like model with r²SCAN's band mass", "above_valence_band_eV": 2.51, "below_conduction_band_eV": 0.03, "kind": "shallow donor"}], "formation_energy_with_fermi_level_at_valence_band_top_eV": {"+1": -0.97, "0": 1.54}, "formation_energy_with_fermi_level_in_mid_gap_eV": 0.31, "growth_for_these_energies": {"favours_the_defect": "most", "chemical_potentials_from_elements_at_0_K_eV": {"Bi": 0.0, "Zn": -1.15}, "in_equilibrium_with": ["elemental Bi", "solid Bi₂O₃ from the Materials Project"]}}, "bader_charges": {"method": "Bader's partition of r²SCAN's density in our DFT code, on VASP's structures and spins, in units of e. They are usually much smaller than formal charges.", "by_the_cell's_charge": {"+2": {"guest": 2.06, "atom_that_it_replaces": 1.29, "nearest_neighbours": [{"element": "O", "count": 4, "mean_charge": -1.19, "in_the_perfect_crystal": -1.29}]}, "+1": {"guest": 1.85, "atom_that_it_replaces": 1.29, "nearest_neighbours": [{"element": "O", "count": 4, "mean_charge": -1.26, "in_the_perfect_crystal": -1.29}]}}}, "second_code": {"method": "Our DFT code repeated the stable states in r²SCAN as single points on VASP's structures and spins, with its own PAW files and its own energies of the elements. It then searched each for a lower electronic state, with the spin free and the atoms held. The structures, the band edges, any change in a larger supercell and any hydrogen-like estimate are taken from the first calculation, so those aren't checked.", "formation_energy_from_the_elements_in_mid_gap": {"VASP_eV": 1.48, "dft_eV": 1.45, "difference_as_percent": -2.2}, "search_by_charge": {"+2": "It found no state more than 0.05 eV lower.", "+1": "It found no state more than 0.05 eV lower."}}}, "HSE06": {"method": {"name": "HSE06 supercell at one k-point, with the atoms relaxed from where r²SCAN left them after a search in PBEsol, and corrected for its size, with r²SCAN's changes of energy in a larger supercell of 140 atoms", "program": "Our DFT code, after the semilocal runs in VASP 6.6.1, with our own scripts for the search, the relaxations and the size correction", "known_error": "As it's run here, against 18 measured levels of s and p elements on a site (13 in Si or Ge), this method was 0.08 eV off on average, or 9% of the gap (36% at worst), and mostly too high, where guessing mid-gap is 32% off. That passed our mark. The tests of the method as it's run here weren't blind: the calculation, and our rules for which values count, were refined after results on those cases had been seen, though nothing was fitted to them."}, "values": {"host_band_gap_eV": 2.54, "stable_charges": [1, 0], "further_charges_may_be_stable": true, "transition_levels": [{"charges": "+1/0", "rests_on": "a hydrogen-like model with r²SCAN's band mass", "above_valence_band_eV": 2.51, "below_conduction_band_eV": 0.03, "kind": "shallow donor"}]}}, "DD-RSH-CAM": {"method": {"name": "DD-RSH-CAM supercell at one k-point, with the atoms relaxed from where r²SCAN left them after a search in PBEsol, and corrected for its size, with r²SCAN's changes of energy in a larger supercell of 140 atoms", "program": "Our DFT code, after the semilocal runs in VASP 6.6.1, with our own scripts for the search, the relaxations and the size correction", "known_error": "As it's run here, against 16 measured levels of s and p elements on a site (13 in Si or Ge), this method was 0.10 eV off on average, or 10% of the gap (42% at worst), and mostly too high, where guessing mid-gap is 31% off. That passed our mark. It gave no value for 2 more. The tests of the method as it's run here weren't blind: the calculation, and our rules for which values count, were refined after results on those cases had been seen, though nothing was fitted to them."}, "values": {"host_band_gap_eV": 3.94, "stable_charges": [1, 0], "further_charges_may_be_stable": true, "transition_levels": [{"charges": "+1/0", "rests_on": "a hydrogen-like model with r²SCAN's band mass", "above_valence_band_eV": 3.91, "below_conduction_band_eV": 0.03, "kind": "shallow donor"}]}}}, "formation_energy_from_the_elements_in_mid_gap": {"about": "The guest comes from its element at 0 K, and any atom that it replaces returns to its own, so no compound limits their chemical potentials. The Fermi level is in the middle of HSE06's gap, and each method has its own lowest charge there. The elements have r²SCAN's structures and magnetic orders in each method, but for weak moments and moves worth under 0.05 eV, and any change that r²SCAN found in a larger supercell is added in each. Unless it's noted otherwise, the r²SCAN and rev-vdW-DF2 values are VASP's, shifted by our DFT code's difference from it on single points in r²SCAN. The HSE06 value comes from the same code and supercells as its levels, with no dispersion forces. The rev-vdW-DF2 value comes from single points in VASP on r²SCAN's structures and spins, at each charge within 0.5 eV of the lowest in r²SCAN. HSE06's and rev-vdW-DF2's formation energies haven't been checked against measurements.", "r²SCAN": {"program": "VASP, shifted towards our DFT code", "charge": 1, "energy_eV": 1.45}, "HSE06": {"program": "our DFT code", "charge": 1, "energy_eV": 1.77, "by_charge_with_fermi_level_at_valence_band_top_eV": {"+1": 0.5}}, "rev-vdW-DF2": {"program": "VASP, shifted towards our DFT code", "charge": 1, "energy_eV": 1.25}, "agreement": {"on_the_sign": "they agree", "spread_eV": 0.52, "spread_as_percent_of_the_mean_size": 35}}, "explaining_quantities": {"about": "These are for the first supercell, and the charges that came out stable, except those whose energy is only an estimate. Each functional relaxes from the last one's structure, and stops once it's predicted to gain under 8 meV more (16 in r²SCAN, after its first step), so distances may be a few hundredths of an Å off its own minimum, or still the last one's. One k-point can split bonds that should be equal, by as much as 6% for a soft centre in a narrow gap, and so a splitting of that size doesn't show a real distortion. A guest's move off its site may be false too. Orbitals are Kohn–Sham ones at the supercell's one k-point, which misses the band edges, and count from that functional's own valence-band top with no correction for the cell's charge, so they aren't transition levels. The nearest atoms needn't all be bonded.", "host_band_edges_on_r²SCAN's_structure_with_the_mean_potentials_aligned": {"r²SCAN": {"valence_band_top_eV": 0.0, "conduction_band_bottom_eV": 1.23}, "HSE06": {"valence_band_top_eV": -0.91, "conduction_band_bottom_eV": 1.63}}, "host_static_permittivity_in_r²SCAN_principal_values": [8.8, 8.8, 9.7], "r²SCAN": {"moments_and_shares": "within VASP's atomic spheres", "nearest_atoms_of_the_replaced_atom_Å": {"O": [1.97, 1.97, 1.97, 1.98]}, "by_charge": {"+2": {"is_settled": false, "nearest_atoms_Å": {"O": [2.11, 2.12, 2.12, 2.15]}, "guest_off_its_site_Å": 0.01, "largest_move_of_a_host_atom_Å": 0.17, "the_cell's_moment_μB": 1, "moment_on_the_guest_μB": 0.05, "highest_filled_orbital": {"eV": -0.16, "percent_on_the_guest": 0}, "lowest_empty_orbital": {"eV": 0.19, "percent_on_the_guest": 14}}, "+1": {"no_atom_moved_in_this_functional": true, "nearest_atoms_Å": {"O": [2.19, 2.2, 2.2, 2.25]}, "guest_off_its_site_Å": 0.05, "largest_move_of_a_host_atom_Å": 0.31, "the_cell's_moment_μB": 0, "highest_filled_orbital": {"eV": -0.07}, "lowest_empty_orbital": {"eV": 2.22, "percent_on_the_guest": 4}}}}, "HSE06": {"moments_and_shares": "Hirshfeld's and Voronoi's, in our DFT code", "nearest_atoms_of_the_replaced_atom_Å": {"O": [1.97, 1.97, 1.97, 1.98]}, "by_charge": {"+2": {"is_settled": false, "nearest_atoms_Å": {"O": [2.09, 2.1, 2.1, 2.12]}, "guest_off_its_site_Å": 0.01, "largest_move_of_a_host_atom_Å": 0.15, "the_cell's_moment_μB": 1, "moment_on_the_guest_μB": 0.14, "highest_filled_orbital": {"eV": -0.03, "percent_on_the_guest": 18}, "lowest_empty_orbital": {"eV": 1.47, "percent_on_the_guest": 18}}, "+1": {"nearest_atoms_Å": {"O": [2.17, 2.17, 2.18, 2.22]}, "guest_off_its_site_Å": 0.05, "largest_move_of_a_host_atom_Å": 0.29, "the_cell's_moment_μB": 0, "highest_filled_orbital": {"eV": 0.41, "percent_on_the_guest": 16}, "lowest_empty_orbital": {"eV": 3.52, "percent_on_the_guest": 2}}}}, "DD-RSH-CAM": {"moments_and_shares": "Hirshfeld's and Voronoi's, in our DFT code", "nearest_atoms_of_the_replaced_atom_Å": {"O": [1.97, 1.97, 1.97, 1.98]}, "by_charge": {"+3": {"is_settled": false, "nearest_atoms_Å": {"O": [1.96, 1.97, 1.98, 1.99]}, "guest_off_its_site_Å": 0.07, "largest_move_of_a_host_atom_Å": 0.19, "the_cell's_moment_μB": 0, "highest_filled_orbital": {"eV": -0.22, "percent_on_the_guest": 0}, "lowest_empty_orbital": {"eV": 2.84, "percent_on_the_guest": 23}}, "+2": {"is_settled": false, "nearest_atoms_Å": {"O": [2.08, 2.09, 2.09, 2.1]}, "guest_off_its_site_Å": 0.0, "largest_move_of_a_host_atom_Å": 0.15, "the_cell's_moment_μB": 1, "moment_on_the_guest_μB": 0.11, "highest_filled_orbital": {"eV": 0.34, "percent_on_the_guest": 22}, "lowest_empty_orbital": {"eV": 3.11, "percent_on_the_guest": 19}}, "+1": {"nearest_atoms_Å": {"O": [2.15, 2.15, 2.16, 2.23]}, "guest_off_its_site_Å": 0.04, "largest_move_of_a_host_atom_Å": 0.28, "the_cell's_moment_μB": 0, "highest_filled_orbital": {"eV": 0.91, "percent_on_the_guest": 19}, "lowest_empty_orbital": {"eV": 4.93, "percent_on_the_guest": 2}}}}}, "structure": {"host": {"relaxed_in": "r²SCAN", "relaxed_by": "our DFT code", "cell": {"a": 3.235, "c": 5.212}, "sites": [["Zn", "2b", "1/3", "2/3", 0], ["O", "2b", "1/3", "2/3", 0.3796]], "starting_structure": "a measured one from the Crystallography Open Database"}, "defect_in_r²SCAN": {"supercell_vectors_Å": [[9.706, 0.0, 0.0], [4.853, 8.406, 0.0], [0.0, 0.0, 10.423]], "the_16_nearest_atoms_from_the_guest_by_charge_Å": {"+2, not settled": [["O", -1.73, -1.0, -0.68], ["O", 0.0, 2.0, -0.68], ["O", 1.74, -1.0, -0.68], ["O", 0.0, 0.0, 2.15], ["O", -0.01, -0.01, -3.11], ["Zn", 1.65, -2.89, 0.03], ["Zn", -1.68, 2.87, 0.04], ["Zn", -3.33, 0.02, 0.03], ["Zn", -1.65, -2.89, 0.03], ["Zn", 3.33, 0.02, 0.04], ["Zn", 1.69, 2.88, 0.04], ["Zn", -0.01, 1.92, -2.73], ["Zn", 1.67, -0.97, -2.73], ["Zn", -1.68, -0.97, -2.73], ["Zn", -0.01, 1.95, 2.74], ["Zn", 1.69, -0.99, 2.73]], "+1": [["O", 1.79, -1.01, -0.76], ["O", 0.02, 2.06, -0.76], ["O", -1.79, -1.02, -0.77], ["O", 0.0, 0.01, 2.25], ["O", 0.0, 0.0, -3.21], ["Zn", -1.64, -2.86, -0.03], ["Zn", 1.66, -2.85, -0.02], ["Zn", -3.3, 0.02, -0.03], ["Zn", -1.64, 2.86, -0.02], ["Zn", 3.32, 0.03, -0.02], ["Zn", -1.68, -0.96, 2.69], ["Zn", 1.68, 2.87, -0.02], ["Zn", 1.68, -0.97, 2.7], ["Zn", 0.0, 1.95, 2.7], ["Zn", 0.0, 1.92, -2.76], ["Zn", 1.66, -0.96, -2.76]]}}}, "notes": {"on all the methods": ["Charges from +3 to +1 were calculated, in a supercell of 72 atoms whose images lie 9.7 Å apart. There, at one mean-value k-point, away from Γ, VASP relaxed 18 defect structures with PBEsol, and then, with r²SCAN, the best at each charge that the defect held. A relaxation stops, often at its first step in the second functional, once it is predicted to gain under 4 meV more in the first or 8 meV in the second (16 after its first step), and that gain is counted. One that runs out of steps may have up to 50 meV left. The size correction (after Kumagai and Oba) uses a static permittivity of 8.8 to 9.7 by axis. Of the structures in PBEsol, 8 began from random distortions, at charges of +2 and +1. Where PBEsol left other forms near the best there, the lowest few were relaxed in r²SCAN too. That stage found no clearly lower state that is counted.", "Spin–orbit coupling is left out, and could move a level in the 6p shell of Bi by half an eV or more, though hardly one in its 6s shell. No run was made at a charge of 0, so a deeper state there isn't ruled out. No run was made at a negative charge, since the search stops where PBEsol shows no level of the defect's own for more electrons, so such a state isn't ruled out.", "Only the nearest neighbours are listed, so longer bonds may be left out.", "Every value leaves out spin–orbit coupling, which in r²SCAN narrows the host's gap by 0.02 eV (2%).", "The host was relaxed with its symmetry kept. On a coarser k-mesh that both codes took, VASP's gap with the supercell's PAW files differs from our DFT code's in HSE06 by −0.058 eV (−2.3%), and in DD-RSH-CAM by −0.083 eV (−2.1%). The conduction-band bottom is set by our DFT code's gap, so depths below it from VASP's cells would change by as much against VASP's own.", "DD-RSH-CAM's share of exact exchange comes from the electronic permittivity in r²SCAN, and wasn't made self-consistent. Fitted to the screening in the random-phase approximation on r²SCAN's bands, its inverse range is 1.40 Å⁻¹.", "The search can still miss a lower structure. In 91 settled defects of a random sample, twelve further random starting structures at each charge that they held lowered the least energy at some Fermi level by over 0.1 eV in 11, in r²SCAN's first supercell. The median of those falls was 0.4 eV (17% of the gap), and the largest 1.9 eV. Counting unstable charges too, 27 of 424 states fell by over 0.1 eV. This record's values include no such further random structures.", "To scale any error here, 0.1 eV is 3.9% of this crystal's gap in HSE06. The tests and other runs of ours that the methods' notes cite mostly used earlier builds of the programs."], "on r²SCAN": ["Aligned by the mean electrostatic potential, HSE06's valence-band top lies 0.92 eV below r²SCAN's, and its conduction-band bottom 0.40 eV above r²SCAN's, whose gap is 1.23 eV with the supercell's settings. Unless it is said below, a deep level stays put while those edges move, so its depth changes by that edge's shift.", "With r²SCAN, VASP also relaxed the states that are stable or nearly so in a larger supercell, of 140 atoms whose images lie 12.4 Å apart, and corrected them likewise. That changed their energies by −0.11 eV at +2 and −0.08 eV at +1. The results include those changes, while the structures and the relaxation that follows a capture are the first cell's. Any other charge takes the change of the nearest one that was repeated. Counting from the valence-band top, the first cell alone gave (+2/+1) at 0.41 eV; (+1/0) shallow, about 0.034 eV from the conduction-band bottom by a hydrogen-like model. Not all of that is settled.", "The level (+1/0) is shallow: no supercell had that charge, and a hydrogen-like model with a calculated band mass of 0.2 free-electron masses binds it by roughly 0.034 eV.", "At a charge of +2, with one unpaired electron and 71% of the atoms' spin on four O, it has 4 O at 2.11 to 2.15 Å, where Zn had 4 O at 1.97 Å. At a charge of +1, it has 4 O at 2.19 to 2.25 Å, where Zn had 4 O at 1.97 Å.", "The following capture's numbers are only for information, and aren't settled, since the energy of one of its two charges isn't. At a charge of +2 the defect can capture an electron from the conduction-band bottom, which frees 2.11 eV. The atoms then move, by 1.4 amu^½ Å in mass-weighted distance, and give 0.56 eV to phonons, so the emission peaks at 1.55 eV. Of that relaxation, 0.21 eV is the correction for the cell's size, mostly for the ions' polarisation beyond it. The motion and its forces are only those within the cell. By the forces that set off that motion, the phonons' mean energy is 65 meV, and so the Huang–Rhys factor is 8.6. That makes the band 0.45 eV wide at half its height in the cold, and 0.49 eV at 300 K. The two states' parabolas cross 1.1 eV up, which is the classical barrier to capture without light. Any error in HSE06's gap passes into these energies.", "At a charge of +2 the last hole lies on the host, is repelled by the defect, and is bound by less than the valence-band top moves from r²SCAN to HSE06, so that charge isn't counted. Whether a charge more positive than +1 is stable isn't known, since that turns on an energy that this method can't give.", "These numbers aren't settled, and are only for information. With the Fermi level at the valence-band top, the formation energy came out at 0.44 eV at a charge of +3 and −1.40 eV at +2. Counted from the valence-band top, the runs put the level (+2/+1) at 0.43 eV.", "O₂ is taken as no richer than at 1000 K and 1 bar, and all else is at 0 K. With the Fermi level less than 0.97 eV above the valence-band top its energy is below zero, so it would form until it had pushed the Fermi level back.", "HSE06 often makes so wide a gap too narrow, by a few tenths of an eV or, in the widest, by over 2 eV, so levels may lie further from one edge or both than is given, and one just inside the true gap may be missed. The edges' error also passes into the formation energies of charged states, and of those with a shallow or localised carrier.", "The chemical potentials rest on energies at 0 K in r²SCAN, by our DFT code, of the elements, the host and any competing phases, each relaxed within its symmetry and searched for lower magnetic states in small cells. Those phases were picked from lists of known and predicted crystals by earlier calculations and learned potentials' estimates, so one may have been missed. Unmeasured cells that seem to be only the host with a little of the guest weren't counted."], "on HSE06": ["Our DFT code then relaxed the perfect cell and three of the defect's structures in HSE06, on the same lattice. The perfect cell's atoms moved by up to 0.01 Å, which gained 0.00 eV, and the defect's structures were given the same moves beforehand. The valence-band top and the gap of 2.54 eV are HSE06's by our DFT code for the crystal's own cell, whose atoms were relaxed likewise, but on a k-mesh and with its symmetry kept. That hardly changed the gap.", "A charge of +2 isn't counted, since in r²SCAN the last carrier at +2 lies on the host, and is repelled by the defect.", "At each structure's end our DFT code searched for a lower electronic state, with the net spin free. The atoms were held in that search, so it can miss a state that is lower only once they have moved. For the states that count it found none more than 0.03 eV lower.", "With r²SCAN, VASP also relaxed the states that are stable or nearly so in a larger supercell, of 140 atoms whose images lie 12.4 Å apart, and corrected them likewise. That changed their energies by −0.11 eV at +2 and −0.08 eV at +1. HSE06 wasn't run in that cell, and its energies at those charges are given the same changes. Any other charge takes the change of the nearest one that was repeated.", "As the Fermi level rises through the gap, the defect's charge seems to go from +2 to +1, then 0. (+2/+1) isn't settled, and came out 0.40 eV above the valence-band top and 2.15 eV below the conduction-band bottom. (+1/0) is shallow: no supercell had that charge, and a hydrogen-like model with a calculated band mass of 0.2 free-electron masses binds it by roughly 0.034 eV. No negative state was found to be stable in the gap.", "Counting from the valence-band top, the study from r²SCAN's energies, in the same gap, has (+2/+1) at 0.43 eV; (+1/0) shallow, about 0.034 eV from the conduction-band bottom by a hydrogen-like model. Not all of that study's levels are settled.", "At a charge of +2, with one unpaired electron and 86% of the atoms' spin on four O and one Bi, it has 4 O at 2.09 to 2.12 Å, where Zn had 4 O at 1.97 Å. At a charge of +1, it has 4 O at 2.17 to 2.22 Å, where Zn had 4 O at 1.97 Å.", "The defect's own relaxation in HSE06 gained 0.72 eV at +3, 0.03 eV at +2 and 0.02 eV at +1.", "The following capture's numbers are only for information, and aren't settled, since one of its two states isn't counted as stable. At a charge of +2 the defect can capture an electron from the conduction-band bottom, which frees 2.15 eV. The atoms then move, by 1.6 amu^½ Å in mass-weighted distance, and give 0.67 eV to phonons, so the emission peaks at 1.48 eV. Of that relaxation, 0.23 eV is the correction for the cell's size, mostly for the ions' polarisation beyond it. The motion and its forces are only those within the cell. By the forces that set off that motion, the phonons' mean energy is 63 meV, and so the Huang–Rhys factor is 11. That makes the band 0.48 eV wide at half its height in the cold, and 0.53 eV at 300 K. The two states' parabolas cross 0.82 eV up, which is the classical barrier to capture without light. Any error in HSE06's gap passes into these energies.", "A shallow level's depth isn't the hybrid's own, since the model takes the mass and permittivity that the study in r²SCAN used. HSE06 often makes so wide a gap too narrow, by a few tenths of an eV or, in the widest, by over 2 eV, so levels may lie further from one edge or both than is given, and one just inside the true gap may be missed."], "on DD-RSH-CAM": ["Our DFT code then relaxed the perfect cell and three of the defect's structures in DD-RSH-CAM, on the same lattice. The perfect cell's atoms moved by up to 0.01 Å, which gained 0.01 eV, and the defect's structures were given the same moves beforehand. The valence-band top and the gap of 3.94 eV are DD-RSH-CAM's by our DFT code for the crystal's own cell, whose atoms were relaxed likewise, but on a k-mesh and with its symmetry kept. That hardly changed the gap. DD-RSH-CAM's share of exact exchange falls from 100% at short range to 23% at long range, which is the inverse of the crystal's electronic permittivity, and is half way between at 0.3 Å.", "A charge of +3 or +2 isn't counted, since in r²SCAN the last carrier at +2 lies on the host, and is repelled by the defect.", "At each structure's end our DFT code searched for a lower electronic state, with the net spin free. The atoms were held in that search, so it can miss a state that is lower only once they have moved. For the states that count it found none more than 0.03 eV lower.", "With r²SCAN, VASP also relaxed the states that are stable or nearly so in a larger supercell, of 140 atoms whose images lie 12.4 Å apart, and corrected them likewise. That changed their energies by −0.11 eV at +2 and −0.08 eV at +1. DD-RSH-CAM wasn't run in that cell, and its energies at those charges are given the same changes. Any other charge takes the change of the nearest one that was repeated.", "As the Fermi level rises through the gap, the defect's charge seems to go from +3 to +2, then +1, then 0. (+3/+2) isn't settled, and came out 0.68 eV above the valence-band top and 3.26 eV below the conduction-band bottom. (+2/+1) isn't settled, and came out 1.51 eV above the valence-band top and 2.43 eV below the conduction-band bottom. (+1/0) is shallow: no supercell had that charge, and a hydrogen-like model with a calculated band mass of 0.2 free-electron masses binds it by roughly 0.034 eV. No negative state was found to be stable in the gap.", "Counting from the valence-band top, the study from r²SCAN's energies, in HSE06's gap of 2.5 eV, has (+2/+1) at 0.43 eV; (+1/0) shallow, about 0.034 eV from the conduction-band bottom by a hydrogen-like model. That puts (+2/+1) 2.11 eV below HSE06's conduction-band bottom. Not all of that study's levels are settled.", "At a charge of +3, it has 4 O at 1.96 to 1.99 Å, where Zn had 4 O at 1.97 Å. At a charge of +2, with one unpaired electron and 91% of the atoms' spin on four O and one Bi, it has 4 O at 2.09 Å, where Zn had 4 O at 1.97 Å. At a charge of +1, it has 4 O at 2.15 to 2.23 Å, where Zn had 4 O at 1.97 Å.", "The defect's own relaxation in DD-RSH-CAM gained 1.16 eV at +3, 0.08 eV at +2 and 0.06 eV at +1.", "The following capture's numbers are only for information, and aren't settled, since one of its two states isn't counted as stable. At a charge of +2 the defect can capture an electron from the conduction-band bottom, which frees 2.43 eV. The atoms then move, by 1.5 amu^½ Å in mass-weighted distance, and give 0.71 eV to phonons, so the emission peaks at 1.73 eV. Of that relaxation, 0.23 eV is the correction for the cell's size, mostly for the ions' polarisation beyond it. The motion and its forces are only those within the cell. By the forces that set off that motion, the phonons' mean energy is 64 meV, and so the Huang–Rhys factor is 11. That makes the band 0.50 eV wide at half its height in the cold, and 0.54 eV at 300 K. The two states' parabolas cross 1.1 eV up, which is the classical barrier to capture without light. Any error in DD-RSH-CAM's gap passes into these energies.", "A shallow level's depth isn't the hybrid's own, since the model takes the mass and permittivity that the study in r²SCAN used. In our tests on oxides of Zn, Cd or main-group metals, DD-RSH-CAM's gap was usually wider than the measured one, in nine of them by 0.7 eV on average. So this gap may be too wide, and levels may lie nearer one edge or both than is given."]}, "run_times": ["HSE06 single point, with a search for lower states, in our DFT code (72 atoms): 217 s on 8 vCPUs (AMD EPYC).", "HSE06 relaxation, with a search for lower states, in our DFT code, 3 runs (72 atoms): 137 to 1,272 s each on 8 vCPUs (AMD EPYC, Intel Xeon).", "HSE06 band edges of the host in our DFT code (4 atoms): 7 s on 16 vCPUs (AMD EPYC).", "HSE06 relaxation of the host's own cell in our DFT code (4 atoms): 24 s on 8 vCPUs (Intel Xeon).", "HSE06 band edges of the host in our DFT code (4 atoms): 31 s on 8 vCPUs (Intel Xeon).", "HSE06 relaxation, with a search for lower states, in our DFT code (72 atoms): 22 s on one H200.", "DD-RSH-CAM single point, with a search for lower states, in our DFT code (72 atoms): 311 s on 8 vCPUs (AMD EPYC).", "DD-RSH-CAM relaxation, with a search for lower states, in our DFT code, 3 runs (72 atoms): 222 to 1,828 s each on 8 vCPUs (AMD EPYC, Intel Xeon).", "DD-RSH-CAM band edges of the host in our DFT code (4 atoms): 9 s on 16 vCPUs (AMD EPYC).", "DD-RSH-CAM relaxation of the host's own cell in our DFT code (4 atoms): 46 s on 8 vCPUs (Intel Xeon).", "DD-RSH-CAM band edges of the host in our DFT code (4 atoms): 44 s on 8 vCPUs (Intel Xeon).", "DD-RSH-CAM relaxation, with a search for lower states, in our DFT code (72 atoms): 24 s on one H100.", "HSE06 single point, with a search for lower states, in our DFT code (72 atoms): 14 s on one H200.", "DD-RSH-CAM single point, with a search for lower states, in our DFT code (72 atoms): 15 s on one H100.", "HSE06 single point of a reference in our DFT code, 2 runs (2 atoms): 28 to 30 s each on 8 vCPUs (AMD EPYC).", "r²SCAN single point, with a search for lower states, in our DFT code, 3 runs (72 atoms): 30 to 152 s each on 8 vCPUs (AMD EPYC).", "r²SCAN single point of a reference in our DFT code, 2 runs (2 atoms): 5 to 6 s each on 8 vCPUs (AMD EPYC).", "G₀W₀ of the host in our DFT code (4 atoms): 5 s on 32 vCPUs (AMD EPYC).", "G₀W₀ of a doped supercell in our DFT code (72 atoms): 193 s on 16 vCPUs (AMD EPYC)."]}